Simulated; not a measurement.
{"formula": "Ti3SiC", "space_group": "Cmcm", "property": "electron–phonon coupling and superconductivity", "method": {"name": "Harmonic phonons and their coupling to the electrons by linear response in r²SCAN, without spin–orbit coupling, and then the isotropic Eliashberg equations, with an assumed μ* of 0.13, the conventional value (arXiv:cond-mat/9604124), which we take at the phonons' root mean square energy", "program": "dft", "known_error": "In our tests on 39 superconductors it gave 0.3 to 5.5 times the measured transition temperature, and typically 1.3 times, on 20 its λ was typically 1.5 times the value inferred from experiment, and a few metals that hardly superconduct, or don't, got transitions of up to 12 K."}, "notes": ["The mesh of phonons stands for a supercell 13 Å wide. The electrons' smearing of 0.4 eV, with which the phonons were calculated, can hide a weak charge-density wave. For the sums over the Fermi surface, the phonons and their coupling were interpolated onto a much denser mesh.", "Spin fluctuations are left out, and if they are strong here they would lower the transition, or remove it.", "Our own script gets the gap at 0 K, which is Δ and not 2Δ, from the isotropic transition by Mitrović's fit, the coherence length from that gap, and the penetration depth from λ and the plasma energy, as means over directions for a crystal without defects."], "caution": "Some of these results are doubtful; see the notes after them.", "structure": {"cell": {"a": 3.15, "b": 10.431, "c": 8.227}, "sites": [["Ti", "4c", 0, 0.0488, 0.25], ["Ti", "8f", 0, 0.3695, 0.0457], ["Si", "4c", 0, 0.7493, 0.25], ["C", "4a", 0, 0, 0]], "relaxed_in": "r²SCAN", "starting_structure": "a calculated one from the Alexandria database"}, "values": {"electron_phonon_coupling_lambda": 0.39, "lambda_by_the_element_that_moves": {"Ti": 0.27, "Si": 0.08, "C": 0.04}, "three_lowest_branches_share_of_lambda_percent": 20, "most_strongly_coupled_share_of_the_zone_that_gives_half_of_lambda_percent": 44, "superconducting_temperature_K": 0.47, "superconducting_temperature_at_other_mu_star_K": {"0.10": 1.2, "0.16": 0.14}, "superconducting_temperature_anisotropic_K": 0.56, "superconducting_temperature_by_mcmillans_formula_K": 0.54, "superconducting_temperature_by_allen_and_dynes_formula_K": 0.55, "superconducting_gap_meV": 0.071, "london_penetration_depth_nm": 60, "coherence_length_nm": 730, "sommerfeld_coefficient_with_phonon_enhancement_mJ_per_K2_per_mol_of_formula_units": 11, "states_of_both_spins_at_fermi_level_per_eV_per_atom": 0.64, "plasma_energy_eV": 3.9, "root_mean_square_fermi_speed_1e6_m_per_s": 0.35, "coupling_weighted_logarithmic_mean_phonon_energy_meV": 30, "coupling_weighted_root_mean_square_phonon_energy_meV": 37, "lambda_times_mean_square_phonon_energy_meV2": 540, "phonon_energy_below_which_half_of_lambda_lies_meV": 30, "highest_phonon_energy_meV": 80}, "ground_state": {"method": "r²SCAN", "program": "dft", "energy_above_hull_meV_per_atom": 8, "magnetic_order": "none"}, "notes_on_the_results": {"notes": ["The density of states is averaged over much less than 0.1 eV, and a mean over that range differs from it.", "The anisotropic transition temperature is from equations that let the gap vary over the Fermi surface, and follow the density of states away from the Fermi level. At a quarter of that temperature, the middle 90% of the states at the Fermi level have gaps of 0.067 to 0.102 meV, a spread of 43% of their mean. With a transition under 1 K, that spread is unsure, and isn't among the values.", "With an eighth of the points on the mesh for the Fermi surface, λ comes out within 1%, and the transition within 0.1 K. The full mesh's density of states is within 3% of the converged one. The phonons' own mesh wasn't refined. At q = (0, 0, 0.5), q = (0, 1, 0.5) and q = (0.5, 0.5, 0) in the reciprocal axes of the cell that is given, where a distortion would double the primitive cell, the phonons are merely interpolated, so an instability there could be missed.", "The remaining notes are on the crystal's structure and ground state.", "The crystal lies 8 meV per atom above another structure of this formula, one built by analogy with a form of Ce₃SiC, in space group Pnma."]}, "run_times": {"this_property": ["r²SCAN single point, 2 runs (10 atoms): 16 s (80 k-points) and 34 s (648 k-points) on 4 vCPUs (Intel Xeon).", "r²SCAN relaxation (10 atoms, 288 k-points, 2 steps): 6 s on 16 vCPUs (AMD EPYC).", "r²SCAN DFPT electron–phonon coupling with its ground state, Boltzmann resistivity and Eliashberg equations (10 atoms, 324 k-points, 12-point q-mesh, 6,144-point fine k- and q-mesh): 1.8 h on 60 vCPUs (AMD EPYC).", "Together these used 107 vCPU-hours."]}}